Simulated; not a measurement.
{"material": "amorphous SiO₂/largely crystalline HfO₂ with an oxide layer of 75% Nb and 25% Ge", "family": "dipole layers between amorphous silica and largely crystalline hafnia", "design": {"dopant": "Ge", "codopant": "Nb", "share": 75}, "added_cations_1e14_per_cm2": {"Ge": 1.81, "Nb": 5.44}, "method": "Learned potentials made this structure. NEP89 quenched the two films, and PET-MAD relaxed them, and then, with every mass set to 25 u, melted the middle of the stack at 5000 K, held it at 3200 K for 4.5 ps, cooled it to 1400 K in 9 ps and then to 100 K, and relaxed it. r²SCAN at 500 eV (PAW, Γ point, dipole correction) then relaxed it for up to 12 steps, towards 0.12 eV/Å. Atoms tagged 0 stayed where the potentials put them, and those tagged 2 moved as one body. The undoped stacks' and crystalline oxides' values were calculated beforehand in the DFT code, with the same PAW files. A threshold shift is the vacuum step of a blank, which is the same stack with a layer of HfO₂, less this stack's.", "check_against_measurements": "This method missed its check: for six elements, differences between mean shifts were 0.32 V off, where 0.25 was allowed and predicting no change gives 0.44. That supports a large change's direction, and not its size. The other quantities are unchecked. No measured shift was compared for Ge. No measured shift was compared for Nb.", "limits": "There is no silicon channel, gate metal or fixed charge, and the layer was put at the interface by hand. The potentials have no explicit long-range electrostatics. PET-MAD's energies favour large dipoles more than r²SCAN's do, so it probably exaggerates differences between layers. The slab's free faces can set its gap. The melt's height is fixed by an assumed volume for each oxide, which the added thickness mostly repeats.", "note": "This is one small glass. Its step scatters from glass to glass by 0.6 to 1.2 V, depending on the layer, so only the mean of many is a prediction. A state's shares are as the DFT code divides it among the atoms, and another division would give other shares.", "zero_of_the_shifts": "The blank only adds HfO₂ to HfO₂, which should shift nothing, yet its vacuum step lies 0.26 ± 0.05 V from that of the stack with no layer, for an unknown cause. So the zero of these shifts is unsure by about that much, and those from the blank were mostly more negative than the measured ones. This layer's mean shift is negative from the blank and positive from the stack with no layer, so the calculation doesn't show which way it moves a threshold.", "threshold_shift_of_all_cells_V": {"mean": -0.16, "standard_error": 0.061, "cells": 126, "mean_from_the_stack_with_no_layer": 0.1}, "r2SCAN": {"vacuum_step_hafnia_less_silica_eV": -0.611, "slab_gap_eV": 3.533, "highest_filled_state_shares": {"O": 0.96, "Si": 0.0, "Hf": 0.02, "Nb": 0.02, "Ge": 0.01}, "lowest_empty_state_shares": {"O": 0.32, "Si": 0.0, "Hf": 0.01, "Nb": 0.66, "Ge": 0.01}, "threshold_shift_V": -1.211, "largest_force_left_eV_per_angstrom": 0.057, "dopants": {"Ge": {"effective_coordination_number": 3.93, "oxygen_bond_angstrom": 1.756, "share_of_its_oxygens_on_Si": 0.12, "share_of_its_oxygens_on_Hf": 0.38}, "Nb": {"effective_coordination_number": 4.71, "oxygen_bond_angstrom": 1.923, "share_of_its_oxygens_on_Si": 0.11, "share_of_its_oxygens_on_Hf": 0.56}}, "Si_O_Si_bridges": 46, "oxygens_on_one_Si": 4, "O_O_bonds": 0}, "structure_from_the_learned_potentials": {"cell_angstrom": [10.5, 10.5, 30.0], "elements": "O O Si O O O O O O Si Si Si Si O O Si O Si O O O Si Si O O Si O O Si O O O O Si O Si Si O O Si O O O O O O O O Si O O O Si O O O O Si Si Si Si O Si Si O O O O O Si O O Hf O O Hf O Hf Hf O O O Hf Hf O O Hf O Hf O Hf O O O Hf O Hf O O O O O Hf O O O O O O O O O O O O O O O O Hf O O Hf Hf O O O Hf O O Hf Hf O O O Hf O O Hf Hf O Hf Hf Hf O O Nb O O O O Nb O O Nb Nb O O Nb Ge O Nb O O O O O O O Ge O", "tags": "110010010100100011101110111010101001111001101001011001010110000100111010212121212121211122222212111112212222111211112111111211222211222212212122111111111111111111111111111", "positions_angstrom": [[0.453, 3.05, 12.876], [4.291, 8.502, 10.084], [0.344, 5.976, 6.42], [9.718, 9.804, 5.608], [4.496, 2.254, 10.517], [4.152, 6.838, 8.106], [7.251, 0.693, 5.492], [9.591, 4.691, 11.294], [0.529, 8.757, 7.727], [6.68, 10.019, 11.648], [0.458, 9.596, 9.099], [3.5, 6.407, 6.68], [5.756, 5.169, 12.136], [6.832, 5.11, 6.97], [0.654, 3.058, 8.151], [5.507, 4.121, 6.838], [6.784, 10.215, 10.019], [9.389, 8.701, 11.531], [7.917, 5.584, 9.36], [6.113, 8.684, 8.112], [0.263, 4.135, 16.35], [5.367, 3.461, 9.919], [8.477, 5.778, 10.87], [4.323, 5.068, 6.223], [3.239, 0.105, 11.207], [3.012, 9.049, 10.915], [6.011, 3.66, 12.841], [5.189, 3.599, 8.346], [0.659, 2.084, 9.424], [5.562, 2.706, 5.966], [7.232, 5.752, 11.877], [8.28, 10.356, 7.696], [6.38, 1.011, 12.25], [6.818, 10.139, 8.379], [4.544, 0.043, 5.576], [3.16, 1.694, 11.175], [1.729, 2.555, 13.721], [5.644, 8.955, 12.314], [9.751, 9.499, 10.168], [5.759, 1.071, 6.129], [3.595, 9.379, 7.727], [4.949, 6.332, 12.899], [6.862, 2.998, 10.428], [9.48, 6.137, 7.349], [2.907, 2.152, 12.687], [8.721, 3.647, 7.7], [3.735, 7.748, 5.718], [1.674, 8.944, 10.023], [0.486, 8.895, 6.093], [9.969, 2.261, 10.493], [9.162, 7.208, 11.009], [1.92, 6.02, 6.897], [4.563, 8.34, 8.531], [8.408, 2.653, 12.537], [1.916, 9.595, 5.648], [5.011, 4.835, 10.721], [0.292, 7.362, 5.523], [4.588, 7.93, 13.045], [6.896, 2.524, 11.996], [8.717, 0.44, 6.224], [3.476, 9.358, 6.098], [0.119, 4.393, 5.941], [10.071, 3.192, 6.935], [9.753, 3.173, 11.818], [9.642, 1.796, 6.223], [0.574, 0.648, 8.723], [3.135, 8.223, 12.315], [2.017, 2.29, 10.222], [4.949, 3.069, 15.432], [8.234, 5.179, 7.837], [8.119, 9.469, 12.149], [5.866, 0.78, 7.726], [6.616, 5.958, 22.981], [1.39, 1.324, 14.735], [4.867, 7.072, 22.69], [6.522, 1.759, 19.185], [6.615, 4.585, 24.453], [4.842, 4.334, 20.377], [1.369, 3.295, 24.081], [6.656, 0.429, 20.836], [3.118, 4.586, 24.452], [6.602, 8.397, 20.496], [8.367, 8.545, 24.077], [3.152, 1.755, 19.13], [1.37, 9.8, 22.494], [3.163, 7.282, 17.037], [8.348, 4.227, 20.423], [10.09, 8.412, 20.69], [3.116, 5.958, 22.978], [3.116, 9.835, 24.453], [10.117, 0.712, 22.977], [10.117, 4.588, 24.454], [3.117, 2.145, 24.508], [6.617, 7.395, 24.506], [1.406, 9.556, 20.333], [1.368, 4.549, 22.497], [7.892, 10.488, 16.602], [4.905, 5.76, 18.953], [2.793, 1.921, 16.953], [8.177, 0.234, 18.713], [6.777, 1.754, 17.147], [8.365, 4.55, 22.498], [8.367, 3.294, 24.08], [4.836, 2.961, 18.814], [10.117, 2.146, 24.505], [3.116, 7.394, 24.503], [4.867, 1.823, 22.69], [10.117, 7.398, 24.505], [6.182, 9.519, 16.565], [8.441, 5.662, 19.042], [8.987, 6.731, 14.697], [8.365, 9.799, 22.493], [1.307, 2.796, 18.923], [10.122, 3.203, 20.686], [3.039, 0.452, 20.814], [10.126, 0.437, 20.675], [8.366, 7.074, 22.689], [3.043, 5.692, 20.77], [6.621, 5.684, 20.845], [6.66, 6.864, 19.087], [3.173, 8.436, 20.495], [2.989, 4.724, 16.96], [10.095, 1.734, 19.088], [6.617, 0.709, 22.98], [8.902, 8.803, 15.958], [3.11, 3.168, 20.632], [10.116, 9.838, 24.446], [1.368, 8.545, 24.077], [4.867, 9.796, 22.496], [1.368, 1.826, 22.69], [8.324, 9.533, 20.358], [1.367, 4.262, 20.376], [4.868, 4.547, 22.495], [6.618, 2.145, 24.506], [6.618, 9.836, 24.452], [4.868, 8.542, 24.079], [10.232, 5.766, 20.821], [8.367, 1.826, 22.689], [3.117, 0.709, 22.981], [3.188, 6.974, 19.049], [1.367, 7.075, 22.688], [4.891, 9.564, 20.343], [10.116, 5.96, 22.981], [4.868, 3.294, 24.079], [7.804, 1.113, 14.953], [4.844, 0.47, 18.952], [4.434, 8.638, 16.513], [10.43, 8.585, 12.808], [10.026, 6.725, 17.191], [10.152, 0.944, 17.042], [1.174, 6.653, 14.967], [10.45, 7.984, 14.616], [4.516, 8.216, 14.631], [0.877, 9.35, 15.592], [1.227, 5.503, 16.636], [6.827, 2.679, 15.488], [7.79, 4.089, 15.686], [1.558, 0.259, 18.642], [10.087, 6.998, 19.292], [3.363, 3.312, 16.033], [1.248, 8.024, 18.95], [1.386, 0.45, 16.44], [8.384, 2.778, 18.951], [8.504, 8.097, 18.842], [6.902, 6.764, 17.008], [1.255, 5.599, 18.72], [6.569, 3.18, 20.653], [4.896, 8.256, 18.602], [2.362, 3.727, 14.63], [8.442, 7.071, 16.358], [3.242, 9.975, 16.539]]}, "structure_after_r2SCAN": {"cell_angstrom": [10.5, 10.5, 30.0], "elements": "O O Si O O O O O O Si Si Si Si O O Si O Si O O O Si Si O O Si O O Si O O O O Si O Si Si O O Si O O O O O O O O Si O O O Si O O O O Si Si Si Si O Si Si O O O O O Si O O Hf O O Hf O Hf Hf O O O Hf Hf O O Hf O Hf O Hf O O O Hf O Hf O O O O O Hf O O O O O O O O O O O O O O O O Hf O O Hf Hf O O O Hf O O Hf Hf O O O Hf O O Hf Hf O Hf Hf Hf O O Nb O O O O Nb O O Nb Nb O O Nb Ge O Nb O O O O O O O Ge O", "tags": "110010010100100011101110111010101001111001101001011001010110000100111010212121212121211122222212111112212222111211112111111211222211222212212122111111111111111111111111111", "positions_angstrom": [[0.519, 3.328, 12.593], [4.257, 8.559, 10.069], [0.344, 5.976, 6.42], [9.718, 9.804, 5.608], [4.469, 2.256, 10.47], [4.152, 6.838, 8.106], [7.251, 0.693, 5.492], [9.546, 4.788, 11.072], [0.529, 8.757, 7.727], [6.645, 10.125, 11.622], [0.458, 9.596, 9.099], [3.5, 6.407, 6.68], [5.719, 5.267, 12.144], [6.832, 5.11, 6.97], [0.654, 3.058, 8.151], [5.507, 4.121, 6.838], [6.753, 10.283, 9.999], [9.348, 8.843, 11.494], [7.862, 5.729, 9.304], [6.113, 8.684, 8.112], [-0.08, 4.703, 16.172], [5.329, 3.493, 9.935], [8.429, 5.906, 10.814], [4.323, 5.068, 6.223], [3.192, 0.16, 11.273], [2.992, 9.106, 10.927], [6.045, 3.771, 12.928], [5.189, 3.599, 8.346], [0.647, 2.081, 9.412], [5.562, 2.706, 5.966], [7.188, 5.807, 11.818], [8.28, 10.356, 7.696], [6.359, 1.112, 12.226], [6.818, 10.139, 8.379], [4.544, 0.043, 5.576], [3.142, 1.752, 11.193], [1.715, 2.91, 13.565], [5.623, 9.041, 12.248], [9.676, 9.509, 10.063], [5.759, 1.071, 6.129], [3.595, 9.379, 7.727], [4.961, 6.45, 12.924], [6.821, 3.104, 10.487], [9.48, 6.137, 7.349], [2.949, 2.338, 12.675], [8.721, 3.647, 7.7], [3.735, 7.748, 5.718], [1.647, 8.98, 10.049], [0.486, 8.895, 6.093], [9.905, 2.286, 10.407], [9.121, 7.308, 11.113], [1.92, 6.02, 6.897], [4.563, 8.34, 8.531], [8.457, 2.794, 12.47], [1.916, 9.595, 5.648], [4.929, 4.842, 10.778], [0.292, 7.362, 5.523], [4.576, 8.052, 13.037], [6.925, 2.61, 12.05], [8.717, 0.44, 6.224], [3.476, 9.358, 6.098], [0.119, 4.393, 5.941], [10.071, 3.192, 6.935], [9.739, 3.305, 11.654], [9.642, 1.796, 6.223], [0.574, 0.648, 8.723], [3.119, 8.26, 12.303], [1.976, 2.303, 10.244], [4.748, 4.085, 15.427], [8.234, 5.179, 7.837], [8.092, 9.621, 12.118], [5.866, 0.78, 7.726], [6.315, 6.753, 22.77], [1.215, 1.784, 14.606], [4.566, 7.866, 22.479], [6.224, 2.548, 18.947], [6.314, 5.38, 24.242], [4.538, 5.099, 20.171], [1.068, 4.089, 23.87], [6.37, 1.222, 20.62], [2.817, 5.38, 24.241], [6.323, 9.185, 20.317], [8.067, 9.339, 23.866], [2.876, 2.501, 18.944], [1.069, 10.594, 22.283], [2.929, 8.018, 16.88], [8.033, 5.023, 20.216], [9.788, 9.184, 20.494], [2.815, 6.753, 22.768], [2.816, 10.63, 24.242], [9.816, 1.506, 22.766], [9.816, 5.382, 24.243], [2.817, 2.939, 24.297], [6.317, 8.189, 24.295], [1.129, 10.289, 20.141], [1.068, 5.344, 22.286], [7.647, 11.274, 16.383], [4.618, 6.523, 18.756], [2.574, 2.593, 16.788], [7.911, 1.053, 18.517], [6.5, 2.52, 16.919], [8.065, 5.344, 22.287], [8.067, 4.089, 23.87], [4.53, 3.732, 18.607], [9.816, 2.941, 24.294], [2.816, 8.188, 24.292], [4.566, 2.618, 22.48], [9.816, 8.192, 24.294], [5.975, 10.254, 16.41], [8.134, 6.456, 18.831], [8.686, 7.423, 14.515], [8.065, 10.594, 22.282], [1.005, 3.474, 18.754], [9.79, 3.972, 20.476], [2.75, 1.221, 20.622], [9.858, 1.21, 20.426], [8.066, 7.868, 22.478], [2.722, 6.456, 20.546], [6.326, 6.471, 20.64], [6.361, 7.657, 18.91], [2.897, 9.207, 20.303], [2.588, 5.406, 16.787], [9.725, 2.523, 18.858], [6.316, 1.503, 22.769], [8.596, 9.541, 15.728], [2.816, 3.935, 20.437], [9.816, 10.632, 24.236], [1.068, 9.339, 23.866], [4.566, 10.591, 22.285], [1.068, 2.62, 22.479], [8.036, 10.329, 20.152], [1.055, 4.984, 20.19], [4.567, 5.342, 22.284], [6.317, 2.939, 24.296], [6.317, 10.63, 24.241], [4.567, 9.337, 23.868], [9.896, 6.543, 20.63], [8.066, 2.62, 22.478], [2.816, 1.503, 22.77], [2.915, 7.742, 18.86], [1.066, 7.869, 22.477], [4.611, 10.352, 20.151], [9.815, 6.754, 22.77], [4.567, 4.088, 23.868], [7.491, 1.864, 14.735], [4.569, 1.231, 18.744], [4.282, 9.28, 16.329], [10.454, 8.98, 12.694], [9.682, 7.466, 16.971], [9.945, 1.605, 16.886], [0.899, 7.2, 14.857], [10.232, 8.571, 14.543], [4.516, 8.504, 14.57], [0.638, 9.875, 15.615], [0.811, 6.104, 16.524], [6.554, 3.483, 15.25], [7.579, 4.845, 15.44], [1.459, 0.871, 18.398], [9.766, 7.764, 19.102], [3.11, 4.016, 15.898], [0.955, 8.731, 18.774], [1.195, 1.014, 16.348], [8.071, 3.616, 18.706], [8.204, 8.897, 18.635], [6.556, 7.542, 16.815], [0.843, 6.292, 18.554], [6.269, 3.962, 20.436], [4.635, 9.019, 18.433], [2.24, 4.188, 14.38], [8.09, 7.845, 16.143], [3.117, 10.631, 16.148]]}, "run_times": ["melt and quench of 2 cells with the learned potential PET-MAD, 64 runs (171 atoms): 3,231 to 6,951 s each on 4 vCPUs (AMD EPYC).", "r²SCAN relaxation, 127 runs (171 atoms): 97 to 907 s each on 16 vCPUs (AMD EPYC, Intel Xeon).", "HSE06 single point, 4 runs (171 atoms): 388 to 1,281 s each on 16 vCPUs (AMD EPYC, Intel Xeon)."]}